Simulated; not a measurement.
{"formula": "Cu3Au", "space_group": "Pm-3m", "property": "the elastic constants, and the bulk, shear and Young's moduli", "method": {"name": "small strains, starting from the crystal as relaxed in SCAN", "program": "VASP 6.6.1", "run_in": "SCAN", "as_run": ["VASP strained the relaxed crystal, in SCAN."], "in_general": "The cell is strained slightly along each independent direction, its atoms are relaxed, and the elastic constants are read from the stresses, in the ground state's own method and magnetic order. The moduli are Hill's means for a dense polycrystal at 0 K. They say how a perfect crystal gives at first, and nothing of when it yields or breaks. Our DFT code, VASP or ABINIT gives the forces and stresses, and our own scripts fit the constants to them. Outside our DFT code they also relax the atoms, and they correct VASP's stress for its cutoff.", "caveats": ["It also exists as a random alloy. This is the ordered form, which has the same cubic axes."]}, "notes": ["VASP strained the relaxed crystal, in SCAN."], "structure": {"cell": {"a": 3.713}, "sites": [["Cu", "3c", 0, 0.5, 0.5], ["Au", "1a", 0, 0, 0]], "relaxed_in": "SCAN", "starting_structure": "a measured one from the Crystallography Open Database"}, "values": {"bulk_modulus_in_GPa": 165, "shear_modulus_in_GPa": 55, "Young's_modulus_in_GPa": 149}, "notes_on_the_results": {"notes": ["Elastic constants in GPa (atoms relaxed under strains of about 2%): C₁₁ = 210, C₁₂ = 143, C₄₄ = 76.8.", "A polycrystal, by Hill's mean: bulk modulus 165 GPa, shear modulus 55.0 GPa, Young's modulus 149 GPa, Poisson's ratio 0.35."]}, "run_times": {"this_calculation": ["The learned potential PET-OMat, finite-difference Hessian to precondition DFT's relaxation, 2 runs (4 atoms): 1 s each on 4 vCPUs (Intel Xeon).", "VASP, SCAN relaxation in a fixed cell for the elastic constants, 2 runs (4 atoms, 20×20×20 k-mesh, 1 step): 5.3 to 6.9 min each on 32 vCPUs.", "Together these used 6.5 vCPU-hours."]}}